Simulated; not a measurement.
{"formula": "K2AgFeCl6", "space_group": "P2_1/c", "property": "orbital make-up of the electronic states", "method": {"name": "r²SCAN+U+rVV10 (U = 2.5 eV on Fe), with Löwdin's projections of the states", "program": "our DFT code", "known_error": "In our tests on eleven compounds of Cr to Ni, VASP's U, which acts on other orbitals than our DFT code's, gave the d states 1 to 9 points more of the valence edge, in one made the lowest empty state another band's, and moved the d states' centre up by up to 0.4 eV and the anion's p down by up to 0.6 in the five where those were compared, while another choice of orbitals often changes a share by 10 to 60% of itself."}, "notes": ["Our DFT code projects the states on free atoms' orbitals, made orthogonal by Löwdin's method, and our own script averages over energy, so counts and shares are approximate.", "A shell's centre is the mean energy of the middle 80% of its filled states, over all its element's atoms, and its marks are the means around their 10% and 90% points. Its count includes its share of the bonds, so a formally empty shell has one too.", "Energies are from the valence-band top, and states are counted down to −12 eV, or −17 for K 3p and Cl 3p. A shell may have gaps between its marks, so its centre is a mean and needn't be a level. Weight in a distant band can pull a mark far out, and the centre too.", "The U lowers the filled states of the shell that it acts on and raises the empty ones, so these figures depend on its size.", "The shares of the highest filled and the lowest empty state are means over any states that are degenerate with them. Those within 0.3 eV can differ, since a flatter band nearby can outweigh that state.", "The rest of the states lies in shells that aren't named, such as most elements' outer s, or in no orbital, as between the atoms. Most metals' empty p shells aren't projected on, so their neighbours' counts and shares take in part of that weight.", "The remaining notes are on the crystal's structure and ground state.", "In our tests on five chlorides and bromides, the gap in r²SCAN with a U was up to 1.5 eV too narrow.", "r²SCAN+U+rVV10 can choose the wrong magnetic order, or give one to a crystal that really has none."], "values": {"filled_shells": {"K 3p": {"electrons_per_atom": 6.0, "centre_eV": -12.28, "lower_mark_eV": -12.3, "upper_mark_eV": -12.2}, "Ag 4d": {"electrons_per_atom": 9.9, "centre_eV": -2.12, "lower_mark_eV": -3.7, "upper_mark_eV": -0.6}, "Fe 3d": {"electrons_per_atom": 5.8, "centre_eV": -6.54, "lower_mark_eV": -7.1, "upper_mark_eV": -2.6}, "Cl 3p": {"electrons_per_atom": 5.6, "centre_eV": -2.54, "lower_mark_eV": -4.4, "upper_mark_eV": -1.2}}, "shares_within_0.3_eV_of_the_valence_band_top_percent": {"Cl 3p": 55, "Ag 4d": 38, "Fe 3d": 5, "the rest": 2}, "shares_within_0.3_eV_of_the_conduction_band_bottom_percent": {"Fe 3d": 74, "Cl 3p": 19, "Ag 4d": 2, "the rest": 5}, "shares_of_the_highest_filled_state_percent": {"Cl 3p": 59, "Ag 4d": 36, "Fe 3d": 4, "the rest": 1}, "shares_of_the_lowest_empty_state_percent": {"Fe 3d": 67, "Cl 3p": 19, "Ag 4d": 4, "the rest": 11}}, "structure": {"cell": {"a": 6.904, "b": 7.127, "c": 12.073, "beta": 124.57}, "sites": [["K", "4e", 0.2312, 0.0635, 0.7506], ["Ag", "2a", 0, 0, 0], ["Fe", "2d", 0.5, 0, 0.5], ["Cl", "4e", 0.1786, 0.188, 0.4629], ["Cl", "4e", 0.28, 0.7179, 0.466], ["Cl", "4e", 0.3364, 0.0058, 0.2639]], "relaxed_in": "r²SCAN+U+rVV10 (U = 2.5 eV on Fe)", "starting_structure": "a calculated one from the Alexandria database"}, "ground_state": {"method": "r²SCAN+U+rVV10", "program": "our DFT code", "energy_above_hull_meV_per_atom": 0, "magnetic_order": "antiferromagnetic"}, "notes_on_the_results": {"notes": ["The highest energy at which K 3p holds most of the states is −12.20 eV, and the next band begins 5.05 eV above that."]}, "run_times": {"this_property": ["Our DFT code, r²SCAN+U+rVV10 single point with density of states (20 atoms, 48 k-points, 384-point k-mesh for the density of states, spin-polarised): 2.8 min on 16 vCPUs (AMD EPYC)."]}}